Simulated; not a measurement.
{"formula": "SrSi2", "space_group": "P4_332", "property": "surface energy and work function", "of": {"face": "(1 1 0)", "termination": "half a plane of Sr, with SrSi2 at 1.16 Å beneath it as cut"}, "method": {"name": "r²SCAN on a slab", "program": "dft", "known_error": "In our r²SCAN tests, work functions were 0.2 eV too low on average and up to 0.7 (37 faces of 16 crystals), and five elements' mean surface energies within 21% of measurement; compounds' are untested."}, "notes": ["The surface stress is rough: in our test on one face of a metal, it went from 0.8 to 1.9 N/m with the mesh and the thickness.", "The cut leaves half of one plane on each side, and a face that ends in a whole plane can have very different values.", "The cut breaks 19.8 Sr–Si (3.26 to 3.36 Å), 13.2 Sr–Sr (4.01 Å) and 3.3 Si–Si (2.39 Å) bonds per nm², for the two new faces together.", "The slab is bare and stoichiometric. A learned potential (PET-OMat) chose its cut and starting positions, from which r²SCAN relaxed it. A reconstruction may have been missed, and no other thickness was tried."], "caution": "The crystal's structure or ground state is in some doubt; see the notes after the results.", "structure": {"cell": {"a": 6.544}, "sites": [["Sr", "4a", 0.125, 0.125, 0.125], ["Si", "8c", 0.4218, 0.4218, 0.4218]], "relaxed_in": "r²SCAN", "starting_structure": "a measured one from the Crystallography Open Database", "slab": {"atoms": 36, "thickness_A": 13.9, "surface_cell": {"a": 6.54, "b": 9.25, "gamma": 90.0}}}, "values": {"surface_energy_J_per_m2": 0.85, "work_function_eV": 2.71, "tensile_surface_stress_averaged_over_directions_N_per_m": 1.4, "outer_atoms_move_out_from_slab_middle_A": {"Sr": -0.32}}, "ground_state": {"method": "r²SCAN", "program": "dft", "energy_above_hull_meV_per_atom": 0, "magnetic_order": "none"}, "notes_on_the_results": {"notes": ["Another cut of this face gives 0.86 J/m².", "The remaining notes are on the crystal's structure and ground state.", "The ground state's bands, in r²SCAN, touch or overlap only slightly, and that functional can close a real gap."]}, "run_times": {"this_property": ["The learned potential PET-OMat, first guess at the structure, which DFT may not use (12 atoms): 9 s on 4 vCPUs (Intel Xeon).", "The learned potential PET-OMat, screening and relaxations of candidate slabs, 3 runs (at most 112 atoms): from 36 s (1 face) to 3.4 min (9 faces) on 16 vCPUs, summing to 4.8 min.", "r²SCAN relaxation in a fixed cell, 4 runs (cell with vacuum): from 45 s (36 atoms, 24 k-points, 5 steps) to 85 s (48 atoms, 18 k-points, 6 steps) on 16 vCPUs (AMD EPYC), summing to 4.2 min.", "r²SCAN single point, 4 runs (cell with vacuum): from 41 s (36 atoms, 54 k-points) to 83 s (48 atoms, 36 k-points) on 16 vCPUs (AMD EPYC), summing to 4.0 min.", "r²SCAN single point, 3 runs (12 atoms): from 53 s (810 k-points) to 2.1 min (828 k-points) on 4 vCPUs (AMD EPYC), summing to 5.1 min.", "Together these used 3.8 vCPU-hours.", "These runs were for 4 cuts of its faces together."]}}